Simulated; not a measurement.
{"formula": "Cu5PdCl12", "space_group": "P-1", "property": "effective masses", "method": {"name": "r²SCAN+rVV10 without spin–orbit coupling or phonons, as the bare bands' conductivity masses, averaged over each edge's carriers at 300 K", "program": "The DFT code and BoltzTraP2 26.3.1"}, "notes": ["A carrier's mass is the harmonic mean over directions.", "The distance to the next band is the least at one k-point, among the states within 0.1 eV of the edge.", "The moments are held in their order, which a real crystal may have lost at 300 K. Another order, even of nearly the same energy, can halve or double a heavy mass.", "Values are capped at 50 mₑ. A heavier mass is only rough, and the interpolation's noise can make it far too light.", "The calculated cell is nearly 6 copies of a smaller one. That folds the bands, so the next band can be the same one, brought from another wavevector.", "The remaining notes are on the crystal's structure and ground state.", "r²SCAN binds monovalent Cu in halides too weakly against divalent Cu and the metal, by 0.3 to 0.5 eV for each Cu atom in our tests against measurement. So it makes the real CuCl, CuBr and CuI unstable, and halides with less Cu too stable.", "A non-collinear magnetic order, of which none was calculated, may be lower.", "Without a U, the gap in r²SCAN+rVV10 of a compound with moments on an open d shell can be several times too narrow.", "r²SCAN+rVV10 can choose the wrong magnetic order, or give one to a crystal that really has none."], "caution": "Some of these results are doubtful; see the notes after them.", "values": {"electron_mass_mₑ": 18, "electron_masses_by_direction_mₑ": {"at 3° from [110]": 6.5, "at 12° from the normal to the ab plane": "over 50", "at 12° from [1−10]": "over 50"}, "electron_density_of_states_mass_mₑ": 11, "effective_density_of_conduction_states_at_300_K_per_cm3": 9.8e+20, "distance_to_the_next_conduction_band_of_its_spin_eV": 0.07, "hole_mass_mₑ": 46, "hole_masses_by_direction_mₑ": {"at 3° from [1−10]": 20, "at 3° from [110]": "over 50", "normal to the ab plane": "over 50"}, "hole_density_of_states_mass_mₑ": 17, "effective_density_of_valence_states_at_300_K_per_cm3": 1.8e+21, "distance_to_the_next_valence_band_of_its_spin_eV": 0.0}, "structure": {"cell": {"a": 6.036, "b": 6.035, "c": 11.569, "alpha": 80.32, "beta": 86.27, "gamma": 69.64}, "sites": [["Cu", "1a", 0, 0, 0], ["Cu", "2i", 0.3323, 0.3333, 0.0004], ["Cu", "2i", 0.3364, 0.8364, 0.4999], ["Pd", "1g", 0, 0.5, 0.5], ["Cl", "2i", 0.0477, 0.2467, 0.1186], ["Cl", "2i", 0.0584, 0.8218, 0.3796], ["Cl", "2i", 0.2818, 0.5186, 0.6204], ["Cl", "2i", 0.2849, 0.0883, 0.8825], ["Cl", "2i", 0.3809, 0.5807, 0.1176], ["Cl", "2i", 0.4169, 0.1256, 0.3722]], "relaxed_in": "r²SCAN+rVV10", "starting_structure": "a calculated one from the Alexandria database"}, "ground_state": {"method": "r²SCAN+rVV10", "program": "dft", "energy_above_hull_meV_per_atom": 9, "magnetic_order": "antiferromagnetic"}, "notes_on_the_results": {"notes": ["Electrons: 6.52 mₑ at 3° from [110], 140 at 12° from the normal to the ab plane and 250 at 12° from [1−10], with a harmonic mean of 18.2. Their density-of-states mass, with all bands and valleys, is 11.5 mₑ. At the edge's own wavevector, the next band of its spin lies 0.12 eV higher. Among the states within 0.1 eV of the edge, that vertical distance falls to about 0.07 eV.", "Holes: 19.5 mₑ at 3° from [1−10], 83 at 3° from [110] and 550 normal to the ab plane, with a harmonic mean of 46.0. Their density-of-states mass, with all bands and valleys, is 17.2 mₑ. At the edge's own wavevector, the next band of its spin lies 0.03 eV lower. Among the states within 0.1 eV of the edge, that vertical distance falls to zero.", "The gap of these bands, 0.69 eV, is well under HSE06's, 2.41, but HSE06 can overstate the gaps of such compounds, so either may be the nearer.", "A check of the slopes at some points suggests that the interpolation makes the holes about 11% too heavy."], "on_the_method": {"known_error": "We have no test on magnets or on bands as narrow as its electrons' and holes', whose masses depend strongly on the functional, and whose real carriers often hop as small polarons."}}, "run_times": {"this_property": ["r²SCAN+rVV10 single point with band energies, 7 runs (36 atoms, 54 k-points, spin-polarised): from 47 s (bands at 37 k-points) to 7.0 min (bands at 160 k-points) on 16 vCPUs, summing to 31 min.", "BoltzTraP2, band interpolation and Boltzmann transport (36 atoms, 24 bands, 218 irreducible k-points): 3 s on 4 vCPUs (AMD EPYC).", "Together these used 8.2 vCPU-hours."]}}